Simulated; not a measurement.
{"formula": "ZrNiPd", "space_group": "C2/m", "property": "optical response and colour of a metal", "method": {"name": "r²SCAN", "program": "dft", "known_error": "In our tests on 21 metals, its reflectance near 633 nm missed the measured one by 4 percentage points in the median, but by 19 to 28 in copper, TiN and AuAl₂, and in an earlier test by 38 in VN."}, "notes": ["The spectrum is that of independent particles, without local fields or spin–orbit coupling. The free electrons' damping isn't calculated, but taken as 0.1 eV. The transitions between bands are smeared by 0.1 eV, and their lifetimes, which would smooth peaks and dips, are left out.", "A reflectance is a flat surface's at normal incidence, and the colour is that of its mirror reflection in daylight. They and ε are means over polarisations. The film is free-standing and has that mean ε, and the sunlight is AM1.5G. The sphere is far smaller than the wavelength, and a value for a range is a mean over photon energy. The dip is the lowest clear local minimum from 390 to 750 nm, and its place is only rough.", "The lowest plasmon is taken as the first energy at which ε₁ rises through zero with an ε₂ under 2, or under 5 if that zero is sharp. The strongest peak of energy loss can lie far higher. Over 8 eV ε₁ often grazes zero, so the plasmon can be many eV wide, and another zero could have counted. Its energy hasn't been tested against measurement."], "structure": {"cell": {"a": 9.066, "b": 3.332, "c": 6.75, "beta": 112.06}, "sites": [["Zr", "4i", 0.0025, 0, 0.2391], ["Ni", "4i", 0.3417, 0, 0.9463], ["Pd", "4i", 0.3278, 0, 0.3896]], "relaxed_in": "r²SCAN", "starting_structure": "a calculated one from the Alexandria database"}, "values": {"unscreened_plasma_energy_of_free_electrons_eV": 3.57, "least_unscreened_plasma_energy_over_polarisations_eV": 2.92, "polarisation_of_plasmon_and_onset": "in the direction in which the crystal conducts best", "lowest_plasmon_eV": 11.22, "interband_onset_eV": null, "reflectance_percent": {"450 nm": 47, "550 nm": 42, "633 nm": 42, "650 nm": 42}, "permittivity_at_633_nm": {"ε1": 8.6, "ε2": 13}, "dip_in_reflectance": {"wavelength_nm": 570, "reflectance_percent": 41}, "interband_ε2": {"0.5 eV": 62, "0.75 eV": 39, "1 eV": 25, "1.25 eV": 16, "1.5 eV": 13, "2 eV": 13, "3 eV": 20, "5 eV": 12}, "colour_CIELAB": {"L*": 71, "a*": 1, "b*": -5, "C*": 5}, "sunlight_absorbed_by_an_opaque_piece_percent": 49, "daylight_through_a_10_nm_film_percent": 30, "width_of_hyperbolic_range_eV": 0.0, "absorption_of_a_small_sphere_in_water_um2_per_um3": {"400 to 700 nm": 9.8, "700 to 1350 nm": 7.1}, "mean_interband_ε2_from_800_to_2500_nm": 28}, "ground_state": {"method": "r²SCAN", "program": "dft", "energy_above_hull_meV_per_atom": 77, "magnetic_order": "none"}, "notes_on_the_results": {"notes": ["The free electrons' plasma energy is 3.57 eV (4.0 at 11° from c, 3.7 along b and 2.9 at 11° from a). The plasmon is given for light polarised in the direction in which the crystal conducts best. That polarisation's ε₁ first rises through zero at 1.64 eV, but with an ε₂ of 14 that is too damped to count as a plasmon. The lowest zero that is sharp, or has little loss, is the plasmon at 11.22 eV.", "Up to 8 eV, the mean ε₂ of the transitions between bands has a local peak of 23 at 3.2 eV. For light polarised in the direction in which the crystal conducts best, the ε₂ of the transitions between bands is already over 1 at 0.3 eV, the lowest energy that is looked at, so no onset is given. A clear window, in which it stays under 1 just above the plasmon, is looked for only where the plasmon lies under 5 eV.", "At 633 nm, depending on the polarisation, the reflectance runs from 40 to 44%, a contrast of 4 points.", "The absorption of a small sphere of it in water has no strong, clear peak between 0.5 and 5 eV, but rises to 45 μm² per μm³ by 5 eV. The sphere's plasmon needs ε₁ near −3.5 and a small ε₂.", "From 0.96 eV to 1.70 eV, ε₁ is negative for one polarisation and positive for another, and that is the widest of several such stretches. But to count as hyperbolic it has to be larger in size than ε₂ in both, and no such range is 0.05 eV wide. Within that stretch it comes nearest at 1.25 eV, where ε is −10 + 19i at 8° from c and 7.2 + 14i nearly perpendicular to the bc plane."]}, "run_times": {"this_property": ["r²SCAN single point with independent-particle optics (6 atoms, 756 k-points, 109 bands, k·p interpolation between the k-points): 96 s on 4 vCPUs (AMD EPYC)."]}}